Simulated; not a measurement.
{"formula": "ScFeRuSi2", "space_group": "I-4m2", "property": "Mössbauer parameters", "of": {"nucleus": "99Ru"}, "method": {"name": "r²SCAN", "program": "dft", "known_error": "In our tests its isomer shifts missed 11 measured ones by 0.06 mm/s on average, of a range of 1.9."}, "notes": ["The parameters are for atoms at rest. Velocities are for the γ ray of 89.4 keV. The coupling is eQVzz, for the excited level's tabulated quadrupole moment Q of +231 mb (Stone, IAEA, INDC(NDS)-0833, 2021).", "The hyperfine field rests on the calculated magnetic order, leaves out its orbital and dipolar parts, which can be as large, and isn't given as a value. In our tests on two oxides, with parallel spins, it was 0.9 and 2.9 times the measured one.", "The isomer shift is against Ru metal, from the density at the nucleus by a straight line that is fitted to the measured shifts of 11 sites. Four of those are complex ions, which we calculated in salts of our own choice. We haven't compared this nucleus's calculated couplings with measured ones.", "The gradients are those of the magnetic state, whose order, uneven filling of the orbitals or slight distortion can give a site a gradient or an asymmetry that the structure's symmetry forbids.", "The remaining notes are on the crystal's structure and ground state.", "r²SCAN puts the magnetic metals Cr, Fe and Co too low in energy beside many of their compounds, so one that has been made can seem unstable, most of all where that element is among its competing phases.", "r²SCAN can give a metal moments that are too large, or that the real one lacks, and can choose the wrong order."], "caution": "The crystal's structure or ground state is in some doubt; see the notes after the results.", "structure": {"cell": {"a": 3.846, "c": 10.141}, "sites": [["Sc", "2a", 0, 0, 0], ["Fe", "2c", 0, 0.5, 0.25], ["Ru", "2d", 0, 0.5, 0.75], ["Si", "4e", 0, 0, 0.3847]], "relaxed_in": "r²SCAN", "starting_structure": "a calculated one from the Alexandria database"}, "values": {"sites": {"Ru": {"isomer_shift_mm_per_s": -0.22, "quadrupole_coupling_mm_per_s": 0.17, "Vzz_1e21_V_per_m2": 2.22, "asymmetry": 0.16, "Vzz_axis": "along c", "contact_hyperfine_field_T": null}}}, "ground_state": {"method": "r²SCAN", "program": "dft", "energy_above_hull_meV_per_atom": 86, "magnetic_order": "antiferromagnetic"}, "notes_on_the_results": {"notes": ["At Ru the calculation gives a contact hyperfine field of size 3.4 T.", "By Löwdin's projections, Ru's d orbitals hold 7.59 electrons, and dxy + dx²−y² − (dxz + dyz)/2 − dz² is −0.01, with z along the axis of Vzz. These counts move charge from anions to cations, so they compare only between sites with like neighbours, and to about 0.03 electron. A positive imbalance makes Vzz more positive, but uneven p orbitals, which aren't counted, often outweigh it.", "The remaining notes are on the crystal's structure and ground state.", "In its magnetic order, a distortion shifts atoms by up to 0.01 Å, which is averaged out in the structure that is given."]}, "run_times": {"this_property": ["r²SCAN single point with electric field gradients, 2 runs (10 atoms, spin-polarised): 80 s (1,512 k-points) and 3.0 min (3,240 k-points) on 16 vCPUs (Intel Xeon).", "r²SCAN single point (10 atoms, 750 k-points, spin-polarised): 59 s on 16 vCPUs (Intel Xeon).", "Together these used 85 vCPU-minutes."]}}